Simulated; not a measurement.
{"what": "the Si 2p and O 1s XPS lines at a defect", "defect": "a vacancy of O", "place": "2.5 Å into the amorphous SiO₂ from interface 1, Si(001) under SiO₂", "stack": "SiO₂ on Si(001) (model 2)", "series": ["XPS lines: the O vacancy in a stack of SiO₂ on Si(001) (model 2), by its depth at interface 1, Si(001) under SiO₂"], "model": "The clean cell has 257 atoms and is 12.2 × 12.2 Å in the plane. It repeats 18 Å of Si and 12 Å of amorphous SiO₂, with no vacuum. In the plane the Si has r²SCAN's lattice constant (a = 5.444 Å). The film is one small, fully bonded network of about 2.2 g/cm³, which stands in for the glass. The channel's atoms with one, two and three bonds to O number 5, 4 and 3 at interface 1, and 3, 4 and 5 at interface 2. The cell is one of 48 networks that were annealed by switching bonds under a model of springs, with six H atoms on chosen sorts of site. The learned potential PET-MAD relaxed the lowest, and r²SCAN chose among eight for a low energy, a clean gap, a small field in the channel and a usual density. The cell was aged until 47 anneals and pushes with PET-MAD proposed nothing that r²SCAN put 0.01 eV lower. r²SCAN then relaxed its atoms and its period. A real interface has many local structures, and this is only one.", "method": "XPS binding energies by ΔSCF in VASP 6.6.1, with plane waves to 420 eV and PAW potentials, in the screened hybrid HSE06, the meta-GGA r²SCAN and the GGA PBEsol, each self-consistent. A binding energy is the total energy with one core electron taken from one atom, less the ground state's, with the atoms held. The valence electrons relax about the hole. The hole is spherical and has no spin, and the other core electrons are frozen, so there are no multiplets, spin–orbit splittings, satellites or widths. The structures were relaxed beforehand in our DFT code's HSE06. The runs have the one k-point (¼, ¼, ¼). The electron leaves the cell, and the hole's periodic images are removed by this study's own solution of Komsa and Pasquarello's model, with the layers' calculated optical permittivities. That leaves a lone hole at its nearest interface, with the thick layer on each side going on for ever, and with any layer of under 8.5 Å between them as it is. No layer has free carriers. The defect has the lowest form that a search found near its site, from starts that were built by rule or proposed by learned potentials. It's named as it was built, and its bonds show what it became. Only a few of the added and near atoms have a hole. Most near ones were picked for a bond to an added atom or for the largest change of their potential in our DFT code, so they aren't typical. Each charge has the spin that a search for lower electronic states found in our DFT code, and keeps it with the hole. Of the charges that stayed at the defect, those given are up to three that HSE06 has lowest as the Fermi level crosses the gap of Si, with the one at its top, and the neutral one of a bare O vacancy. None under −4 was tried, and those over +4 only for some impurities and added protons. The defect's own images are removed by that model too, with static permittivities, and its cell is lined up with the clean stack at the far atoms. The PAW files are H, O and Si_GW. VASP's warning from BRMIX comes once, as a charged cell's run starts from neutral atoms' densities, and is harmless there. Where mixing didn't settle, a run went on by direct minimisation, and any error from FEXCP is that first try's.", "known_errors": "Against measurements, this study's HSE06 values (r²SCAN's at metals) were off on average by 0.32 eV (28.4%) in 55 shifts of atoms at interfaces or defects (with the right sign in 50 of the 51 of 0.3 eV or more), 0.33 eV (12.1%) in 16 shifts between layers (with the right sign in 16 of the 16 of 0.3 eV or more) and 0.42 eV (42% of a typical shift of 1 eV) in 38 lines counted from another element's or from a metal's Fermi level. Our marks are 25% with nine right signs in ten for each of the first two groups, and 0.5 eV for the third. By those, the first misses. Without GeO₂'s values, whose miss led us to change Ge's PAW file, the first group was 0.29 eV (26.6%) off, and the first misses. 49 more measured values have no calculated one. A measured peak's assignment to a bonding is itself often inferred, and some were measured on another shell, as Ga's and Ge's 3d. Of the shifts in the first two groups, Si's 36 were 0.20 eV (10.8%) off; O's 12 were 0.50 eV (32.1%) off. As a test of the frozen core, HSE06's shifts between gas molecules were set against all-electron ΔSCF in PySCF: Si 2p was, on average over 5 shifts, 0.26 eV (12%) too large; O 1s was, on average over 15 shifts, 0.02 eV (1%) off. In r²SCAN, a cell of twice the area moved six shifts in three clean stacks by up to 0.04 eV (4% of a shift of 1 eV), and a 4 × 4 mesh of k-points by up to 0.01. A shift between two layers includes this model's interface dipole. Its error can only be judged from the band offsets, which have the functional's own error too. In our DFT code's HSE06 its barrier for holes from Si into amorphous SiO₂, as a mean over its interfaces, is 0.73 eV (16%) under the median of 4 laboratories' measurements. Over this study's defects the size checks average 0.02, 0.03 and 0.07 eV at charges 0, ±1 and ±2 (about 9, 3 and 6% of the initial-state changes), though far-reaching forms have none. At ±3 and ±4, where few have one, the correction for the defect's images averages 0.4 eV (25%). No higher charge has one, so those are the least sure. ", "conventions": "A shift is positive where the binding energy is higher, and counts from a layer's mean line in the clean stack: Si 2p from that of the Si and O 1s from that of the amorphous SiO₂. A mean line is that of the layer's regular inner atoms, with their mean initial state and the mean screening of up to three of them. A shift's initial-state part is that of the core's Kohn–Sham level in the ground state, and its final-state part is the rest, which comes from how the hole is screened. Each binding energy is calculated as a difference from the same line in a gas, and put on an absolute scale by the measured Si 2p at 107.3 eV in SiH₄ (as given in Ozaki, arXiv:1607.05544, 2016) and O 1s at 539.9 eV in H₂O (as given in Huang, J. Chem. Theory Comput., 20, 7990, 2024). A shift uses no measured value. The valence edge of Si is its bulk's, at the layer's middle in the clean stack, in each functional's own bands, and a crystal's includes spin–orbit coupling. Its distance from this cell's last filled level is our DFT code's, with r²SCAN's for PBEsol. A measurement from the Fermi level is higher by that level's height over the edge. An IAO charge is an atom's charge in our DFT code's intrinsic atomic orbitals, in HSE06, without the hole. Atoms keep their numbers in the clean stack. A depth counts from the plane that divides two layers, which an interface's own atoms can lie on either side of. Both interfaces are Si(001) under SiO₂. Added atoms follow the last. A change is an atom's binding energy with the defect, less its own in the clean stack. Places in Å count from the defect's centre, with z across the layers. A size check is what a cell of twice the area, relaxed again, would add to a line's initial-state part, going by the potential at that atom in our DFT code's HSE06. The values don't include it.", "mean_lines_of_the_clean_stack": [{"line": "Si 2p", "layer": "Si", "inner_atoms": 90, "of_which_a_hole_counts_in_the_mean": 1, "shift_eV": "the zero", "Si 2p binding energy from the valence edge of Si, eV": {"HSE06": 99.14, "r²SCAN": 99.29, "PBEsol": 99.61}, "standard_deviation_of_their_initial_state_shifts_in_PBEsol_eV": 0.09, "slope_of_the_layer's_initial_state_shifts_along_z_in_PBEsol_eV_per_nm": -0.01, "part of the line that is screening by the other layers, in the continuum model, eV": 0.02}, {"line": "Si 2p", "layer": "amorphous SiO₂", "inner_atoms": 15, "of_which_a_hole_counts_in_the_mean": 3, "shift_eV": {"HSE06": 4.08, "r²SCAN": 4.19, "PBEsol": 3.8}, "Si 2p binding energy from the valence edge of Si, eV": {"HSE06": 103.22, "r²SCAN": 103.48, "PBEsol": 103.42}, "standard_deviation_of_their_initial_state_shifts_in_PBEsol_eV": 0.16, "slope_of_the_layer's_initial_state_shifts_along_z_in_PBEsol_eV_per_nm": 0.08, "part of the line that is screening by the other layers, in the continuum model, eV": -0.25}, {"line": "O 1s", "layer": "amorphous SiO₂", "inner_atoms": 32, "of_which_a_hole_counts_in_the_mean": 3, "shift_eV": "the zero", "O 1s binding energy from the valence edge of Si, eV": {"HSE06": 532.24, "r²SCAN": 532.57, "PBEsol": 532.74}, "standard_deviation_of_their_initial_state_shifts_in_PBEsol_eV": 0.11, "slope_of_the_layer's_initial_state_shifts_along_z_in_PBEsol_eV_per_nm": 0.08, "part of the line that is screening by the other layers, in the continuum model, eV": -0.23}], "the_same_atoms_in_the_clean_stack": [{"atom": "Si170", "place": "3.3 Å into the amorphous SiO₂ from interface 1", "bonds_angstrom": {"O207": 1.61, "O225": 1.617, "O202": 1.618, "O222": 1.627}, "iao_charge": 1.85, "Si 2p shift, eV": {"HSE06": 3.97, "r²SCAN": 4.08, "PBEsol": 3.7}, "parts_of_PBEsol's_shift_eV": {"initial_state": 1.43, "final_state": 2.27}}, {"atom": "Si1", "place": "2.1 Å into the amorphous SiO₂ from interface 1", "bonds_angstrom": {"O233": 1.606, "O202": 1.616, "O254": 1.62, "O243": 1.628}, "iao_charge": 1.85, "Si 2p shift, eV": {"HSE06": 3.96, "r²SCAN": 4.07, "PBEsol": 3.66}, "parts_of_PBEsol's_shift_eV": {"initial_state": 1.61, "final_state": 2.05}}, {"atom": "O236", "place": "3.9 Å into the amorphous SiO₂ from interface 1", "bonds_angstrom": {"Si7": 1.594, "Si171": 1.598}, "bond_angles_degrees": [159], "iao_charge": -0.94, "O 1s shift, eV": {"HSE06": -0.12, "r²SCAN": -0.1, "PBEsol": -0.11}, "parts_of_PBEsol's_shift_eV": {"initial_state": -0.09, "final_state": -0.02}}], "with_the_defect": [{"charge": "0", "net_spin_moment_mu_B": 0, "Fermi levels at which our DFT code's HSE06 has it lowest of the charges that stayed at the defect, in eV over the valence edge of Si where that layer comes nearest, in a gap of 1.13 eV": [0.0, 1.13], "place": "2.5 Å into the amorphous SiO₂ from interface 1", "new_bonds_angstrom": {"Si1–Si170": 2.53}, "atoms_with_a_hole": [{"atom": "Si170", "which": "1.2 Å from the defect's centre", "place": "3.2 Å into the amorphous SiO₂ from interface 1", "bonds_angstrom": {"O207": 1.623, "O225": 1.635, "O222": 1.644, "Si1": 2.53}, "iao_charge": 1.41, "Si 2p shift, eV": {"HSE06": 3.33, "r²SCAN": 3.38, "PBEsol": 3.11}, "parts_of_PBEsol's_shift_eV": {"initial_state": 1.39, "final_state": 1.72}, "change_eV": {"HSE06": -0.64, "r²SCAN": -0.69, "PBEsol": -0.6}, "parts_of_PBEsol's_change_eV": {"initial_state": -0.05, "final_state": -0.55}, "size_check_eV": 0.0}, {"atom": "Si1", "which": "1.3 Å from the defect's centre", "place": "2.2 Å into the amorphous SiO₂ from interface 1", "bonds_angstrom": {"O233": 1.619, "O254": 1.64, "O243": 1.655, "Si170": 2.53}, "iao_charge": 1.39, "Si 2p shift, eV": {"HSE06": 3.41, "r²SCAN": 3.46, "PBEsol": 3.14}, "parts_of_PBEsol's_shift_eV": {"initial_state": 1.6, "final_state": 1.54}, "change_eV": {"HSE06": -0.55, "r²SCAN": -0.61, "PBEsol": -0.52}, "parts_of_PBEsol's_change_eV": {"initial_state": 0.0, "final_state": -0.52}, "size_check_eV": -0.01}, {"atom": "O236", "which": "3.6 Å from the defect's centre", "place": "3.9 Å into the amorphous SiO₂ from interface 1", "bonds_angstrom": {"Si7": 1.589, "Si171": 1.594}, "bond_angles_degrees": [163], "iao_charge": -0.94, "O 1s shift, eV": {"HSE06": -0.21, "r²SCAN": -0.2, "PBEsol": -0.2}, "parts_of_PBEsol's_shift_eV": {"initial_state": -0.17, "final_state": -0.03}, "change_eV": {"HSE06": -0.1, "r²SCAN": -0.1, "PBEsol": -0.09}, "parts_of_PBEsol's_change_eV": {"initial_state": -0.08, "final_state": -0.01}, "size_check_eV": 0.01}], "near_atoms_angstrom": {"Si170": [-1.06, 0.08, 0.64], "Si1": [1.24, 0.37, -0.37], "O207": [-1.54, -1.47, 0.74], "O254": [1.27, 0.48, -2.01], "O233": [1.58, 1.83, 0.23], "O225": [-2.37, 0.76, -0.08], "O222": [-1.07, 0.78, 2.12], "O243": [2.47, -0.63, 0.09], "O226": [-2.37, 0.26, -2.54], "Si163": [-1.55, -2.53, 1.95], "O198": [-0.31, -2.1, 2.86], "O236": [-0.79, 3.22, 1.41], "Si153": [-3.32, 0.77, -1.37], "Si171": [-1.32, 2.32, 2.61], "Si162": [2.14, 3.33, 0.04], "Si127": [1.66, 0.3, -3.61], "Si9": [3.83, -1.47, -0.25]}, "PBEsol's initial-state changes of the near atoms' lines, with no hole, eV": {"Si170 2p": -0.05, "Si1 2p": 0.0, "O207 1s": 0.08, "O254 1s": 0.07, "O233 1s": 0.09, "O225 1s": 0.0, "O222 1s": 0.01, "O243 1s": 0.06, "O226 1s": -0.03, "Si163 2p": 0.07, "O198 1s": -0.04, "O236 1s": -0.08, "Si153 2p": 0.09, "Si171 2p": 0.0, "Si162 2p": 0.07, "Si127 2p": 0.07, "Si9 2p": 0.09}}], "agreement_of_the_functionals_on_the_changes": {"margin": 0.1, "all methods": {"on_each_atom's_sign": {"agree": 2, "disagree": 0, "too_close_to_tell": 1}, "on_each_pair's_order": {"agree": 2, "disagree": 0, "too_close_to_tell": 1}}, "r²SCAN against HSE06": {"on_each_atom's_sign": {"agree": 2, "disagree": 0, "too_close_to_tell": 1}, "on_each_pair's_order": {"agree": 2, "disagree": 0, "too_close_to_tell": 1}, "mean_difference": -0.0367, "mean_absolute_difference_as_percent_of_the_mean_size": 8.5, "mean_absolute_difference_in_changes_between_atoms_as_percent_of_their_mean_size": 11.1}, "PBEsol against HSE06": {"on_each_atom's_sign": {"agree": 2, "disagree": 0, "too_close_to_tell": 1}, "on_each_pair's_order": {"agree": 2, "disagree": 0, "too_close_to_tell": 1}, "mean_difference": 0.0267, "mean_absolute_difference_as_percent_of_the_mean_size": 6.2, "mean_absolute_difference_in_changes_between_atoms_as_percent_of_their_mean_size": 5.6}}, "median minutes for one hole on 32 CPUs, with each functional starting from the last one's orbitals": {"PBEsol": 4.8, "r²SCAN": 5.7, "HSE06": 21.9}, "run_times": ["single points of the ground state in VASP, in PBEsol, then r²SCAN, then HSE06, 2 runs (256 to 257 atoms): 2,164 to 2,401 s each on 32 vCPUs (AMD EPYC).", "single points with a core hole in VASP, in PBEsol, then r²SCAN, then HSE06, 13 runs (256 to 257 atoms): 1,223 to 2,602 s each on 32 vCPUs (AMD EPYC, Intel Xeon)."]}